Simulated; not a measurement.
{"formula": "MnV2O6", "space_group": "C2/m", "property": "effective masses", "method": {"name": "r²SCAN+U without spin–orbit coupling or phonons, as the bare bands' conductivity masses, averaged over each edge's carriers at 300 K", "program": "The DFT code and BoltzTraP2 26.3.1"}, "notes": ["A carrier's mass is the harmonic mean over directions.", "The distance to the next band is the least at one k-point, among the states within 0.1 eV of the edge.", "A density-of-states mass is that of one band with both spins which would hold as many carriers.", "The moments are held in their order, which a real crystal may have lost at 300 K. Another order, even of nearly the same energy, can halve or double a heavy mass.", "These masses can depend strongly on the U, and with the same U two codes differed by a quarter in one of our tests. Real carriers in such a crystal may hop as small polarons, which are left out.", "Coordinates of k are in the reciprocal axes of the conventional cell.", "The remaining notes are on the crystal's structure and ground state.", "In our tests on oxides of divalent Mn or Ni, the gap in r²SCAN with a U was mostly too narrow, by up to 1.8 eV.", "r²SCAN+U can choose the wrong magnetic order, or give one to a crystal that really has none."], "caution": "Some of these results are doubtful; see the notes after them.", "values": {"electron_mass_mₑ": 4.8, "electron_masses_by_direction_mₑ": {"along b": 3.1, "at 4° from c": 4.7, "at 4° from the normal to the bc plane": 12}, "electron_density_of_states_mass_mₑ": 7.5, "effective_density_of_conduction_states_at_300_K_per_cm3": 5.1e+20, "conduction_bottom_at": "Γ", "distance_to_the_next_conduction_band_of_its_spin_eV": 0.01, "distance_to_the_conduction_bottom_of_the_other_spin_eV": 0.22, "hole_mass_mₑ": 7.3, "hole_masses_by_direction_mₑ": {"at 20° from c": 5.8, "along b": 6.8, "at 8° from [101]": 11}, "hole_density_of_states_mass_mₑ": 7.4, "effective_density_of_valence_states_at_300_K_per_cm3": 5e+20, "valence_top_at": "zone-boundary point k = (0.5, 0.5, 0)", "distance_to_the_next_valence_band_of_its_spin_eV": 0.55, "distance_to_the_valence_top_of_the_other_spin_eV": 1.47}, "structure": {"cell": {"a": 9.741, "b": 3.544, "c": 6.939, "beta": 101.26}, "sites": [["Mn", "2a", 0, 0, 0], ["V", "4i", 0.2417, 0, 0.6833], ["O", "4i", 0.0914, 0, 0.7549], ["O", "4i", 0.2379, 0, 0.392], ["O", "4i", 0.3721, 0, 0.8828]], "relaxed_in": "r²SCAN+U (U = 1.7 eV on Mn and 1 eV on V)", "starting_structure": "a calculated one from the Materials Project"}, "ground_state": {"method": "r²SCAN+U", "program": "dft", "energy_above_hull_meV_per_atom": 0, "magnetic_order": "ferromagnetic", "kind_of_order_is_decided_in_this_method": false}, "notes_on_the_results": {"notes": ["The conduction band comes within 0.02 eV of its bottom at the zone-boundary point k = (0.5, 0.5, 0) too.", "The remaining notes are on the crystal's structure and ground state.", "The magnetic order is undecided, since the lowest states are too close to rank with confidence.", "The gap depends on the order: in r²SCAN+U and on the same k-points, another state, with opposed spins and no net moment, has a gap that is 0.11 eV wider."], "on_the_method": {"known_error": "We have no test on magnets or on bands as narrow as its electrons' and holes', whose masses depend strongly on the functional and the U, and whose real carriers often hop as small polarons."}}, "run_times": {"this_property": ["r²SCAN+U single point with band energies, 4 runs (9 atoms, 384 k-points, spin-polarised): from 14 s (bands at 134 k-points) to 23 s (bands at 320 k-points) on 16 vCPUs (AMD EPYC), summing to 74 s.", "BoltzTraP2, band interpolation and Boltzmann transport (9 atoms, 5 bands, 396 irreducible k-points): 5 s on 4 vCPUs (Intel Xeon).", "Together these used 20 vCPU-minutes."]}}